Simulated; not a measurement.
{"material": "P6₃/mmc Ta₃AlC₂(0001) on Fm-3m ThN(100)", "family": "joints between two conductors", "design": {"substrate": "ThN", "film": "Ta3AlC2", "fit": 1}, "method": "One abrupt interface between two stoichiometric slabs in vacuum, at 0 K, with the film strained to the substrate. Indices are on the axes of each space group's standard setting. Each crystal was relaxed beforehand in r²SCAN+rVV10 in VASP. The learned potential PET-MAD ranked its faces and endings, and with D3 chose the arrangement, and but for magnetic metals and some other magnets set the film's thinning and inner displacements and each slab's far face, which DFT holds as they are. r²SCAN+rVV10 in our DFT code (PAW, 480 eV, dipole correction) relaxed up to 6 Å on each side of the interface, and the same atoms of each slab alone, for up to three pairs of endings. The values are those of the pair with the highest work of separation less the cost of its two cuts, which is the potential's less what the bare slabs gain in DFT.", "check_against_measurements": {"summary": "The works were compared with published values for 30 pairs. The 6 pairs of solid elements, whose values rest on estimated surface energies, were 0.27 J/m² off (root mean square), but the 24 of a metal on a carbide, nitride or boride, mostly measured as liquid drops and then raised by 28% (the median by which the solid metals' calculated surface energies exceed their liquids' measured surface tensions), were 1.3 J/m² too high on average, and their differences hardly beat predicting none (1.15 against 1.26 J/m²). The work functions of 41 faces, nearly all of elements, were 0.31 eV off, and 0.11 eV too low on average. Works between other compounds, and the distance, are unchecked. About a fifth of the library was added after this comparison: most of its magnets, ordered alloys and semimetals, every crystal of over 24 atoms, and those with Pr, Nd or a noble gas.", "properties": {"work of separation": {"bar": "missed, with an error in a change of 1.18 J/m², against a bar of 0.45 and 1.44 for predicting no change", "least_change_taken_as_resolved": "1.45 J/m²"}, "contact potential": {"bar": "missed, with an error in a change of 0.41 eV, against a bar of 0.30 and 0.82 for predicting no change", "least_change_taken_as_resolved": "0.45 eV"}}}, "warnings": ["Nothing tests how far the two crystals would react in time, or whether this interface could be grown. Other faces, endings or oxygen contents can give very different values."], "substrate": {"formula": "ThN", "space_group": "Fm-3m", "lattice_lengths_A": [5.16, 5.16, 5.16], "face": "(100)", "cells_in_the_ending": 1, "outer_planes_before_relaxing": "ThN, ThN at 2.6 Å", "on_the_relaxed_bare_face": "each element's outermost atom lies at a depth of 0.0 Å for N and 0.1 Å for Th", "bare_work_function_eV": 2.29}, "film": {"formula": "Ta3AlC2", "space_group": "P6_3/mmc", "lattice_lengths_A": [3.081, 3.081, 19.154], "face": "(0001)", "cells_in_the_ending": 1, "outer_planes_before_relaxing": "Ta, C at 1.3 Å, Ta at 2.6 Å", "on_the_relaxed_bare_face": "each element's outermost atom lies at a depth of 0.0 Å for Ta, 1.2 Å for C and 7.4 Å for Al", "note": "The lattice lengths are the unstrained crystal's, and the bare levels the strained film's.", "bare_work_function_eV": 5.08}, "fit": "5 cells of Ta₃AlC₂(0001) on 3 of ThN(100), with [1-100] along [001], in 39.9 Å² and 90 atoms; the film is strained by +0.5% and −3.3% in the plane and +1.3% along its normal", "values": {"work_of_separation_J_per_m2": 2.78, "shortest_distance_across_A": 3.09, "contact_potential_eV": 2.79}, "standard_errors": {}, "definitions": {"work_of_separation_J_per_m2": "The energy to part the interface into two relaxed slabs, with the film still strained.", "shortest_distance_across_A": "The shortest distance between an atom of the substrate and one of the film.", "contact_potential_eV": "The film's work function less the substrate's, on the bare faces that join."}, "search": ["the learned potential PET-MAD, with D3's dispersion, relaxed 32 placings of 2 pairs of endings, and has a work of separation of 2.83 J/m² for this one", "ThN ends, before relaxing and in one cell of its face, in ThN, ThN at 2.6 Å", "Ta₃AlC₂ ends, before relaxing and in one cell of its face, in Ta, C at 1.3 Å, Ta at 2.6 Å"], "other_endings": ["in the same DFT with Ta₃AlC₂ ending in Al, Ta at 2.2 Å, which ranks 0.77 J/m² behind: contact potential +1.92 eV and work of separation 1.99 J/m², with a bare work function of 4.21 eV for Ta₃AlC₂ and Al–Th nearest across (its joined cell's furthest atom, of N, moved 0.30 Å)"], "bonding": "shortest distance across 3.09 Å (Ta–Th, the film's atom first); contacts within 1.17 times their covalent radii and 0.7 Å of both atoms' shortest: Ta–Th 17.5 per nm² at 3.09–3.88 Å", "structure": {"cell_A": [[3.649, 3.649, 0.0], [-7.298, 3.649, 0.0], [0.0, 0.0, 43.2]], "symbols": "Th N Th N Th N Th N Th N Th N Th N Th N Th N Th N Th N Th N Th N Th N Th N Al Ta C Ta C Ta Al Ta C Ta C Ta Al Ta C Ta C Ta Al Ta C Ta C Ta Al Ta C Ta C Ta Al Ta C Ta C Ta Al Ta C Ta C Ta Al Ta C Ta C Ta Al Ta C Ta C Ta Al Ta C Ta C Ta", "substrate_atoms": 30, "positions_from_the_learned_potential_A": [[-3.65, 3.65, 6.64], [-1.82, 5.48, 6.71], [-1.82, 5.47, 9.16], [-3.65, 3.65, 9.02], [-3.65, 3.65, 11.66], [-1.82, 5.47, 11.66], [-1.83, 5.48, 14.2], [-3.65, 3.66, 14.18], [-3.65, 3.66, 16.72], [-1.9, 5.54, 16.78], [-3.65, 7.29, 6.64], [-5.47, 5.48, 6.71], [-5.47, 5.47, 9.16], [-7.29, 3.65, 9.02], [0.0, 0.0, 11.66], [1.82, 1.82, 11.66], [-5.47, 5.47, 14.2], [0.0, 0.01, 14.17], [-0.0, 0.01, 16.71], [-5.43, 5.42, 16.81], [0.0, 3.65, 6.64], [-1.82, 1.83, 6.71], [-1.82, 1.82, 9.16], [0.0, 3.65, 9.02], [-0.0, 3.65, 11.66], [-1.82, 1.82, 11.66], [-1.83, 1.82, 14.15], [0.0, 3.65, 14.3], [-0.01, 3.64, 16.84], [-1.81, 1.83, 16.44], [-0.54, 5.35, 36.56], [-2.97, 2.93, 34.35], [-4.66, 3.43, 33.08], [-0.52, 5.39, 31.76], [-2.94, 2.96, 30.44], [-4.63, 3.46, 29.15], [-0.48, 5.42, 26.91], [-4.63, 3.46, 24.67], [-2.94, 2.97, 23.38], [-0.55, 5.41, 22.09], [-4.68, 3.44, 20.66], [-2.95, 2.91, 19.59], [-6.38, 3.89, 36.56], [-5.16, 5.12, 34.35], [0.45, 1.97, 33.08], [-6.35, 3.93, 31.76], [-5.13, 5.15, 30.44], [0.48, 2.0, 29.15], [-6.32, 3.96, 26.91], [0.48, 2.0, 24.67], [-5.13, 5.13, 23.38], [-6.33, 3.9, 21.99], [0.48, 1.94, 20.77], [-5.21, 5.18, 19.23], [-3.46, 4.62, 36.56], [-2.24, 5.85, 34.35], [-3.93, 6.35, 33.08], [-3.43, 4.66, 31.76], [-2.21, 5.88, 30.44], [-3.9, 6.38, 29.15], [-3.4, 4.69, 26.91], [-3.9, 6.38, 24.67], [-2.23, 5.88, 23.38], [-3.46, 4.68, 22.0], [-3.92, 6.33, 20.65], [-2.18, 5.8, 19.25], [-1.27, 2.43, 36.56], [-0.05, 3.66, 34.35], [-1.74, 4.16, 33.08], [-1.25, 2.47, 31.76], [-0.02, 3.69, 30.44], [-1.71, 4.19, 29.15], [-1.21, 2.5, 26.91], [-1.71, 4.19, 24.67], [-0.01, 3.7, 23.39], [-1.24, 2.46, 22.12], [-1.77, 4.19, 20.77], [-0.05, 3.66, 19.7], [1.65, 3.16, 36.56], [-0.78, 0.74, 34.35], [-2.47, 1.24, 33.08], [1.67, 3.2, 31.76], [-0.75, 0.77, 30.44], [-2.44, 1.27, 29.15], [1.71, 3.23, 26.91], [-2.44, 1.27, 24.67], [-0.74, 0.77, 23.38], [1.7, 3.16, 22.09], [-2.47, 1.24, 20.84], [-0.8, 0.76, 19.58]], "relaxed_positions_A": [[-3.65, 3.65, 6.64], [-1.82, 5.48, 6.71], [-1.82, 5.47, 9.16], [-3.65, 3.65, 9.02], [-3.65, 3.65, 11.66], [-1.82, 5.47, 11.66], [-1.82, 5.47, 14.23], [-3.67, 3.67, 14.39], [-3.64, 3.67, 16.96], [-1.92, 5.55, 16.63], [-3.65, 7.29, 6.64], [-5.47, 5.48, 6.71], [-5.47, 5.47, 9.16], [-7.29, 3.65, 9.02], [0.0, 0.0, 11.66], [1.82, 1.82, 11.66], [-5.48, 5.47, 14.23], [0.02, -0.01, 14.37], [0.01, 0.01, 16.95], [-5.4, 5.42, 16.65], [0.0, 3.65, 6.64], [-1.82, 1.83, 6.71], [-1.82, 1.82, 9.16], [0.0, 3.65, 9.02], [0.0, 3.65, 11.66], [-1.82, 1.82, 11.66], [-1.82, 1.84, 14.21], [0.0, 3.65, 14.44], [0.03, 3.68, 16.95], [-1.89, 1.72, 16.5], [-0.63, 5.34, 37.06], [-3.06, 2.92, 34.85], [-4.75, 3.42, 33.58], [-0.61, 5.38, 32.25], [-3.03, 2.95, 30.94], [-4.72, 3.45, 29.64], [-0.57, 5.41, 27.4], [-4.72, 3.45, 25.16], [-3.03, 2.96, 23.88], [-0.6, 5.39, 22.56], [-4.76, 3.44, 21.19], [-3.06, 2.91, 20.02], [-6.47, 3.88, 37.06], [-5.25, 5.11, 34.85], [0.36, 1.96, 33.58], [-6.44, 3.92, 32.25], [-5.22, 5.14, 30.94], [0.39, 1.99, 29.64], [-6.41, 3.95, 27.4], [0.39, 1.99, 25.16], [-5.22, 5.14, 23.87], [-6.44, 3.92, 22.52], [0.38, 1.95, 21.23], [-5.26, 5.15, 19.87], [-3.55, 4.61, 37.06], [-2.33, 5.84, 34.85], [-4.02, 6.34, 33.58], [-3.53, 4.65, 32.25], [-2.3, 5.87, 30.94], [-3.99, 6.37, 29.64], [-3.49, 4.68, 27.4], [-3.99, 6.37, 25.16], [-2.3, 5.88, 23.87], [-3.53, 4.66, 22.53], [-4.01, 6.33, 21.18], [-2.3, 5.83, 19.89], [-1.36, 2.42, 37.06], [-0.14, 3.65, 34.85], [-1.83, 4.15, 33.58], [-1.34, 2.46, 32.25], [-0.11, 3.68, 30.94], [-1.8, 4.18, 29.64], [-1.3, 2.49, 27.4], [-1.8, 4.18, 25.16], [-0.11, 3.69, 23.88], [-1.33, 2.46, 22.57], [-1.84, 4.17, 21.24], [-0.15, 3.65, 20.03], [1.55, 3.15, 37.06], [-0.87, 0.73, 34.85], [-2.56, 1.23, 33.58], [1.58, 3.19, 32.25], [-0.84, 0.76, 30.94], [-2.53, 1.26, 29.64], [1.62, 3.22, 27.4], [-2.53, 1.26, 25.16], [-0.83, 0.77, 23.87], [1.59, 3.19, 22.55], [-2.56, 1.23, 21.26], [-0.89, 0.75, 20.0]], "largest_force_eV_per_A": 0.057}, "run_times": ["structure search with the learned potential PET-MAD and D3 (90 atoms): 143 s on 16 vCPUs (AMD EPYC).", "r²SCAN+rVV10 relaxation of a slab in our DFT code, 3 runs (30 to 90 atoms): 165 to 1,675 s each on 16 vCPUs (AMD EPYC, Intel Xeon).", "r²SCAN+rVV10 single point of a slab in our DFT code, 3 runs (30 to 90 atoms): 90 to 1,305 s each on 16 vCPUs (AMD EPYC, Intel Xeon).", "r²SCAN+rVV10 relaxation of a slab in our DFT code, 2 runs (60 atoms): 82 to 90 s each on 16 vCPUs (AMD EPYC).", "r²SCAN+rVV10 single point of a slab in our DFT code, 2 runs (60 atoms): 78 to 224 s each on 16 vCPUs (Intel Xeon)."]}